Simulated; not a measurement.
{"formula": "SrLa2SnN4", "space_group": "Cmcm", "property": "Bader charges", "method": {"name": "r²SCAN, with Bader's analysis of the density", "program": "our DFT code", "known_error": "In our tests on over 100 crystals, our DFT code's and VASP's mean charges of an element differed by 0.01 e in the median, and by about 0.3 e at most, in perchlorates, where our DFT code's match a calculation with all the electrons."}, "notes": ["Sites are numbered by element in the order of the structure's list, and are given only where an element's atoms differ by 0.05 e or more.", "A Bader charge is not an oxidation state: in a salt it's usually smaller, and in an alloy it also counts how the atoms share the space.", "Our own script averages the atoms' charges, and gives any maximum of the density on a bond between two like atoms of a non-metal or metalloid to those atoms.", "The values leave out spin–orbit coupling."], "values": {"mean_charges_e": {"Sr": 1.53, "La": 1.85, "Sn": 1.71, "N": -1.73}, "charges_of_unlike_sites_e": {"N1": -1.79, "N2": -1.66, "N3": -1.74}, "mean_basin_volumes_Å3": {"Sr": 19.3, "La": 19.5, "Sn": 14.9, "N": 18.1}}, "structure": {"cell": {"a": 3.638, "b": 12.597, "c": 12.733}, "sites": [["Sr", "4c", 0, 0.1053, 0.25], ["La", "8f", 0, 0.3707, 0.0334], ["Sn", "4c", 0, 0.837, 0.25], ["N", "4a", 0, 0, 0], ["N", "4c", 0, 0.4331, 0.25], ["N", "8f", 0, 0.2617, 0.6224]], "relaxed_in": "r²SCAN", "starting_structure": "a calculated one from the Alexandria database"}, "ground_state": {"method": "r²SCAN", "program": "our DFT code", "energy_above_hull_meV_per_atom": 73, "magnetic_order": "none"}, "notes_on_the_results": {"notes": ["The remaining notes are on the crystal's structure and ground state.", "At its size, the gap in r²SCAN is typically 20 to 40% too narrow, by our tests, and can be under half the real one."]}, "run_times": {"this_property": ["Our DFT code, r²SCAN single point with Bader charges (16 atoms, 180 k-points): 26 s on 4 vCPUs (AMD EPYC)."]}}